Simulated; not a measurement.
{"kind": "a ferroelectric domain wall's energy and its barrier to moving", "material": "AlN", "phase": "wurtzite (P6₃mc), whose non-polar parent has flat hexagonal layers. That phase is assumed, and needn't be the stable one, nor switch in practice", "condition": "a bulk crystal strained across its polar axis, by +2% in both directions, with c relaxed, as in a film", "wall": "180° wall on (21-30), an IDB* with a kink every 2½ cells, whose step moves those kinks", "method": "Plane-wave PAW DFT at 0 K, with no applied field and no zero-point energy, in our DFT code, whose builds are named with the runs below. The main method is r²SCAN+rVV10, on whose forces the structures were relaxed. The periodic cell has 108 sites and two walls, and is 28 Å long. Its first two vectors are the single domain's, and its third was free, under that domain's own stress, so that the energies are enthalpies. The two domains were joined at a plane and relaxed, from 3 starts. The learned potential PET-MAD then relaxed 15 shaken or shifted copies of one wall, and found no other low form that passed our tests. The step is a climbing elastic band of 7 images, on which one wall moves by 1.04 Å to its next like place, everywhere at once. PET-MAD relaxed 4 starting paths, and DFT 1 of them, with steps that the potential proposed. All that was done again in r²SCAN and PBEsol, each from its own relaxed crystal. The values in LDA and HSE06 are single points on the main method's structures, stretched to each one's own lattice, which tend to agree better than separate relaxations would. Our DFT code's energies are on a 4×3×1 k-mesh through Γ, where the relaxations had it shifted, at a cutoff of 540 eV (510 in HSE06). Its search for lower electronic states was on for each of those points, which were closed shells, without spin. A real wall moves far more easily, by small nuclei and with the help of heat.", "numerical_checks": "In a few early wurtzites and PbTiO₃, VASP's wall energies and barriers on the same structures lay within 3% of these. In 19 walls a search three times as wide changed no energy by over 0.1%, and lowered no barrier by over 3.4 mJ/m² (7%). In short cells of 17 wurtzites and PbTiO₃ the RPA's wall energies lay 3 to 14% over r²SCAN's, and its barriers within 9%. In AgI, CuI and CuBr its energies were 25 to 290% higher, and its barriers up to 41%. In nine fluorites its energies lay within 3%, but for the Pbca wall's, which were about 10 mJ/m² (35 to 71%) lower, and its barriers were up to 54% higher. In longer cells GaN's values moved by under 1%, and the energy and barrier of PbTiO₃'s 90° wall by 1.5 and 11%.", "series": ["The 180° wall on (21-30), an IDB* with a kink every 2½ cells, whose step moves those kinks, in bulk AlN that is strained across its polar axis, changing the biaxial strain"], "lab_check": "No measured barrier or binding energy was found, nor any directly measured wall energy, so those are unchecked. The main method met five of six marks on walls' structure and gap, which were set beforehand. At GaN's (10-10) wall one domain's Ga layers lie 7.5 pm along c from the other's N layers, against a measured 8 ± 1 (7% less), and the wall expands by 4.7 pm, against 0 ± 4, which is the miss (1.7% of the planes' spacing; Labat et al., doi:10.1021/acsnano.5b03857). That plane is lower than (11-20), as is seen. The gap there is unchanged within 0.4%, where luminescence suggests a fall of 0.55% (arXiv:1607.04036). That met its mark only barely, so small changes of a gap shouldn't be trusted. In GaN with 31% Sc, the steps between facing columns are 2% larger for the metals, and 15% smaller for N, than those imaged in a film that its authors modelled at that share (arXiv:2312.08645).", "wall_energy_mJ_per_m2": {"r²SCAN+rVV10": 263.5, "r²SCAN": 251.8, "PBEsol": 257.5, "LDA": 271.3, "HSE06": 255.6}, "barrier_to_one_step_mJ_per_m2": {"r²SCAN+rVV10": 162.5, "r²SCAN": 163.6, "PBEsol": 145.8, "LDA": 153.3, "HSE06": 160.4}, "agreement": "The methods agree on the sign of the wall's energy, and span 7% of the largest value. The methods agree on the sign of the barrier, and span 11% of the largest value.", "frame": "The wall lies in the xy plane, with the domain A above it and B below, and a step moves it upwards, so that B grows. From the non-polar parent, A's cations are shifted against its anions towards +x, and B's towards −x, and at a 90° wall both towards +z as well. A row is a line of atoms along x.", "in_r²SCAN+rVV10": {"single_domain": {"lattice_Å": {"a": 3.166, "c": 4.914}, "tensile_stress_GPa": {"a": 9.0, "c": 0.0}, "change_of_polarisation_as_the_wall_passes_by_Berry_phases_µC_per_cm2": 251.0}, "expansion_across_the_wall_pm": 4, "offset_of_A's_cation_lattice_from_B's_along_x_and_y_pm": [66, 0], "rows_across_the_wall": {"columns": "element, height above the wall (Å), shift along x (Å) from the middle of its three anions in the basal plane and the two along c", "rows": ["Al -6.6 -0.554", "Al -5.9 -0.554", "Al -5.5 -0.554", "Al -4.8 -0.553", "Al -4.5 -0.556", "Al -3.8 -0.555", "Al -3.5 -0.556", "Al -2.8 -0.555", "Al -2.4 -0.557", "Al -1.7 -0.556", "Al -1.4 -0.449", "Al -0.7 -0.448", "Al -0.3 -0.449", "Al 0.3 0.449", "Al 0.7 0.448", "Al 1.4 0.449", "Al 1.7 0.555", "Al 2.4 0.557", "Al 2.8 0.555", "Al 3.5 0.557", "Al 3.8 0.555", "Al 4.5 0.556", "Al 4.8 0.553", "Al 5.5 0.554", "Al 5.9 0.554", "Al 6.6 0.554", "Al 6.9 0.554"]}, "bonds_and_charges": {"about": "An ion's neighbours are the counter-ions within 1.27 times the mean of its three shortest bonds.", "in_a_domain": {"Al": {"ions_by_number_of_neighbours": {"4": 2}, "shortest_mean_longest_bond_Å": [1.903, 1.908, 1.91], "least_and_most_Bader_charge": [2.5, 2.5]}, "N": {"least_and_most_Bader_charge": [-2.5, -2.5]}}, "within_2.9_Å_of_the_wall": {"Al": {"ions_by_number_of_neighbours": {"4": 12}, "shortest_mean_longest_bond_Å": [1.88, 1.904, 1.928], "least_and_most_Bader_charge": [2.5, 2.5]}, "N": {"least_and_most_Bader_charge": [-2.5, -2.5]}}, "the_same_at_the_top_of_the_step": {"Al": {"ions_by_number_of_neighbours": {"4": 11}, "shortest_mean_longest_bond_Å": [1.867, 1.911, 2.343], "least_and_most_Bader_charge": [2.49, 2.5]}, "N": {"least_and_most_Bader_charge": [-2.51, -2.48]}}}, "step": {"wall's_area_in_the_cell_Å2": 41.2, "images'_energies_meV": [0, 161, 368, 417, 332, 417, 370, 161, 0], "share_of_the_step's_dipole_by_formal_charges": [0.0, 0.12, 0.24, 0.32, 0.5, 0.68, 0.76, 0.88, 1.0], "furthest_move": "Al, by 0.63 Å", "order": "The cell's 2 moving rows go one after another.", "field_that_would_tilt_every_image_below_the_start_to_first_order_MV_per_cm": 23.0}}, "in_r²SCAN": {"lattice_Å": {"a": 3.169, "c": 4.922}, "tensile_stress_GPa": {"a": 9.0, "c": 0.0}, "change_of_polarisation_as_the_wall_passes_by_Berry_phases_µC_per_cm2": 251.0}, "in_PBEsol": {"lattice_Å": {"a": 3.175, "c": 4.919}, "tensile_stress_GPa": {"a": 8.3, "c": 0.0}, "change_of_polarisation_as_the_wall_passes_by_Berry_phases_µC_per_cm2": 247.8}, "band_edges": {"about": "On the k-mesh, with the potentials lined up in the middles of the domains.", "r²SCAN+rVV10": {"gap_of_a_single_domain_eV": 4.467, "gap_of_the_cell_with_walls_eV": 4.36, "shifts_of_its_valence_and_conduction_edges_eV": [0.08, -0.03]}, "HSE06": {"gap_of_a_single_domain_eV": 5.2, "gap_of_the_cell_with_walls_eV": 5.095, "shifts_of_its_valence_and_conduction_edges_eV": [0.08, -0.03]}}, "structure_in_r²SCAN+rVV10": {"about": "The atoms within 5.5 Å of the plane where the domains were joined, in Å.", "cell": [[4.914, 0.0, 0.0], [0.0, 8.376, 0.0], [0.0, 2.992, 28.053]], "atoms": ["Al -0.410 -0.001 -4.851", "N 2.600 0.000 -4.852", "Al 2.045 1.795 -4.511", "N 0.143 1.795 -4.508", "Al -0.411 5.384 -3.818", "N 2.600 5.382 -3.818", "Al 2.045 7.175 -3.475", "N 0.143 7.177 -3.470", "Al -0.412 2.391 -2.777", "N 2.603 2.395 -2.783", "Al 2.044 4.185 -2.433", "N 0.146 4.184 -2.437", "Al -0.414 7.782 -1.738", "N 2.605 7.775 -1.747", "Al 2.061 1.186 -1.427", "N 0.132 1.189 -1.419", "Al -0.398 4.811 -0.728", "N 2.592 4.798 -0.725", "Al 2.060 6.569 -0.384", "N 0.135 6.581 -0.378", "Al 0.236 1.807 0.386", "N 2.160 1.794 0.380", "Al 2.693 3.564 0.729", "N -0.296 3.578 0.727", "Al 0.235 7.190 1.429", "N 2.163 7.186 1.421", "Al 2.710 0.593 1.740", "N -0.310 0.600 1.748", "Al 0.252 4.190 2.434", "N 2.150 4.191 2.438", "Al 2.708 5.984 2.779", "N -0.308 5.980 2.785", "Al 0.251 1.200 3.477", "N 2.153 1.198 3.472", "Al 2.707 2.991 3.820", "N -0.305 2.994 3.819", "Al 0.250 6.580 4.513", "N 2.152 6.580 4.510", "Al 2.705 8.376 4.853", "N -0.305 8.376 4.854"]}, "run_times": ["r²SCAN+rVV10 relaxation of the unit cell in our DFT code, with starts or steps proposed by the learned potential PET-MAD, and its Berry phases, 2 runs (4 atoms): 26 to 32 s each on 8 vCPUs (AMD EPYC).", "r²SCAN+rVV10 relaxations and elastic bands of a clean wall in our DFT code, with starts or steps proposed by the learned potential PET-MAD (108 atoms): 899 s on 8 vCPUs (AMD EPYC).", "r²SCAN+rVV10 single points in our DFT code, with a search for lower electronic states (108 atoms): 88 s on 8 vCPUs (AMD EPYC).", "LDA relaxation of the unit cell in our DFT code, with starts or steps proposed by the learned potential PET-MAD, and its Berry phases, 2 runs (4 atoms): 17 to 24 s each on 8 vCPUs (AMD EPYC).", "LDA single points in our DFT code, with a search for lower electronic states (108 atoms): 52 s on 8 vCPUs (AMD EPYC).", "HSE06 relaxation of the unit cell in our DFT code, with starts or steps proposed by the learned potential PET-MAD, 2 runs (4 atoms): 19 to 27 s each on 8 vCPUs (AMD EPYC).", "HSE06 single points in our DFT code, with a search for lower electronic states (108 atoms): 31 s on one H200.", "r²SCAN relaxation of the unit cell in our DFT code, with starts or steps proposed by the learned potential PET-MAD, and its Berry phases, 2 runs (4 atoms): 22 to 35 s each on 8 vCPUs (AMD EPYC).", "r²SCAN relaxations and elastic bands of a clean wall in our DFT code, with starts or steps proposed by the learned potential PET-MAD (108 atoms): 721 s on 8 vCPUs (AMD EPYC).", "r²SCAN single points in our DFT code, with a search for lower electronic states (108 atoms): 71 s on 8 vCPUs (AMD EPYC).", "PBEsol relaxation of the unit cell in our DFT code, with starts or steps proposed by the learned potential PET-MAD, and its Berry phases, 2 runs (4 atoms): 20 to 24 s each on 8 vCPUs (AMD EPYC).", "PBEsol relaxations and elastic bands of a clean wall in our DFT code, with starts or steps proposed by the learned potential PET-MAD (108 atoms): 547 s on 8 vCPUs (AMD EPYC).", "PBEsol single points in our DFT code, with a search for lower electronic states (108 atoms): 53 s on 8 vCPUs (AMD EPYC)."]}